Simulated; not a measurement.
{"formula": "MgCd4Te5", "space_group": "I-4m2", "property": "point defect", "of": {"defect": "Al on Mg's site"}, "method": {"name": "r²SCAN+rVV10 supercell at one k-point, searched from several starting structures in PBEsol, corrected for its size, and set against HSE06's band edges", "program": "VASP 6.6.1, with our DFT code for the band edges and the permittivity, and pydefect 0.10.1 for the correction", "known_error": "Twenty donors' levels were 0.15 eV from measured ones on average, but the seven deeper than 0.1 eV were 0.4 off and the worst 1.4; formation energies were 0.5 eV off for Schottky and Frenkel pairs, nearly all in halides, and a like calculation of neutral oxygen vacancies was 0.8 eV off."}, "notes": ["Charges from +1 to −1 were calculated, in a supercell of 50 atoms whose images lie 10.3 Å apart. There, at one mean-value k-point, away from Γ, VASP relaxed ten defect structures with PBEsol, and then, with r²SCAN+rVV10, the best at each charge that the defect held. A relaxation stops, often at its first step in the second functional, once it is predicted to gain under 4 meV more in the first or 8 meV in the second, and that gain is counted. One that runs out of steps may have up to 50 meV left. The size correction (after Kumagai and Oba) uses a static permittivity of 9.6 to 9.7 by axis.", "Only the nearest neighbours are listed, so longer bonds may be left out.", "The remaining notes are on the crystal's structure and ground state.", "The gap in r²SCAN+rVV10 is typically 20 to 30% too narrow, by our tests.", "With spin–orbit coupling a gap in r²SCAN+rVV10 is usually too narrow, so it needn't be nearer the real one than the gap without."], "values": {"host_band_gap_eV": 1.86, "stable_charges": [1, 0], "transition_levels": [{"charges": "+1/0", "above_valence_band_eV": 1.84, "below_conduction_band_eV": 0.02, "kind": "shallow donor"}], "formation_energy_with_fermi_level_at_valence_band_top_eV": {"+1": -1.01, "0": 0.83, "-1": 3.44}, "formation_energy_with_fermi_level_in_mid_gap_eV": -0.08, "growth_for_these_energies": {"favours_the_defect": "most", "chemical_potentials_from_elements_at_0_K_eV": {"Al": 0.0, "Mg": -1.11}, "in_equilibrium_with": ["elemental Al", "solid CdTe from the Materials Project", "solid MgTe from the Materials Project", "solid CdAl₂Te₄ from the Materials Project"]}}, "structure": {"cell": {"a": 4.602, "c": 32.477}, "sites": [["Mg", "2a", 0, 0, 0], ["Cd", "4e", 0, 0, 0.1997], ["Cd", "4e", 0, 0, 0.4009], ["Te", "2c", 0, 0.5, 0.25], ["Te", "4f", 0, 0.5, 0.0484], ["Te", "4f", 0, 0.5, 0.6494]], "relaxed_in": "r²SCAN+rVV10", "starting_structure": "a calculated one, made by putting other elements into a structure from the Materials Project or the Crystallography Open Database and relaxing it with the learned potential PET-OMat"}, "ground_state": {"method": "r²SCAN+rVV10", "program": "our DFT code", "energy_above_hull_meV_per_atom": 1, "magnetic_order": "none"}, "notes_on_the_results": {"notes": ["Aligned by the mean electrostatic potential, HSE06's valence-band top lies 0.23 eV below r²SCAN+rVV10's, and its conduction-band bottom 0.16 eV above r²SCAN+rVV10's, whose gap is 1.47 eV with the supercell's settings. These values leave out spin–orbit coupling, which narrows the ground state's gap by 0.25 eV. Unless it is said below, a deep level stays put while those edges move, so its depth changes by that edge's shift.", "The level (+1/0) is shallow: no deeper state of its electron was found by a search that began in PBEsol, and a hydrogen-like model with a calculated band mass of 0.13 free-electron masses binds it by roughly 0.019 eV. No negative state was found to be stable in the gap (though the crossing (+1/−1) lies only 0.36 eV inside the conduction band).", "At a charge of +1, it has 4 Te at 2.65 Å, where Mg had 4 Te at 2.79 Å.", "At a charge of −1 it or the atoms near it can rearrange, but the best such structure that was found misses being stable by 0.75 eV where it comes nearest: it has 3 Te at 2.82 Å, 2 Cd at 3.06 to 3.25 Å and 1 Mg at 3.11 Å, where Mg had 4 Te at 2.79 Å (of which 1 Te is now 4.42 Å away), and lies 1.9 Å off the site.", "These energies put the crystal 1 meV per atom above its competing phases of other formulas, which is within the functional's error, so it is taken as level with them, which narrows the chemical potentials' range or fixes them.", "At a charge of −1 the extra electrons spread widely from each of the search's usual starting structures that settled in PBEsol, whose conduction band lies too low. So three distorted starting structures were relaxed again at a k-point where that band lies 0.47 eV higher. The lowest structure that kept those electrons localised was relaxed in r²SCAN+rVV10 at the usual k-point, and kept them there too.", "With the Fermi level less than 1.01 eV above the valence-band top its energy is below zero, so it would form until it had pushed the Fermi level back."]}, "run_times": {"this_property": ["Our DFT code, r²SCAN single point, 2 runs (10 atoms): 7 s (25 k-points) and 15 s (128 k-points) on 4 vCPUs (Intel Xeon Platinum 8488C).", "Our DFT code, r²SCAN single point with band energies, 3 runs (10 atoms): from 10 s (25 k-points, bands at 3 k-points) to 24 s (25 k-points, bands at 49 k-points) on 4 vCPUs, summing to 45 s.", "Our DFT code, HSE06 single point (10 atoms, 25 k-points): 37 s on 16 vCPUs (AMD EPYC).", "Our DFT code, r²SCAN DFPT Γ-point phonons, permittivity and Born charges with their ground state (10 atoms, 49 k-points, 200-point k-mesh for the density and further k-points of its own for the field's response): 3.2 min on 4 vCPUs (AMD EPYC 9R45).", "pydefect, finite-size charge corrections, 11 runs: 2 to 3 s each on 4 vCPUs (Intel Xeon), summing to 26 s.", "Its runs, timed or not, include those on the perfect crystal, and any on an element, but not those behind its hull of competing phases."]}}